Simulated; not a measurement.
{"formula": "NaLiTi3O7", "space_group": "Fmmm", "property": "refractive index and optical absorption", "method": {"name": "r²SCAN by independent particles, moved to HSE06's gap, without excitons, local fields, phonons or spin–orbit coupling", "program": "dft", "known_error": "In our tests on 54 crystals with direct gaps over 1.2 eV, it missed the refractive index measured below the gap by 3% on average, while Abbe numbers were about a quarter too high, and absorption near the edge was often only half the measured."}, "notes": ["The onsets share the error of HSE06's gap. In our tests on 35 oxides of early transition metals to which it gave over 4 eV, HSE06's gap was always wider than the measured one, mostly an edge of absorption, by 1.0 eV on average.", "The remaining notes are on the crystal's structure and ground state.", "In a wide-gap oxide of Ti, V, Nb, Ta, Mo or W, the gap in r²SCAN is typically 0 to 15% below the measured edge of absorption, by our tests."], "structure": {"cell": {"a": 5.714, "b": 11.212, "c": 16.467}, "sites": [["Na", "8h", 0, 0.1296, 0], ["Li", "8i", 0, 0, 0.1833], ["Ti", "8f", 0.25, 0.25, 0.25], ["Ti", "16m", 0, 0.1272, 0.3913], ["O", "8h", 0, 0.3334, 0], ["O", "16j", 0.25, 0.25, 0.1317], ["O", "16m", 0, 0.134, 0.2638], ["O", "16n", 0.2238, 0, 0.3938]], "relaxed_in": "r²SCAN", "starting_structure": "a calculated one from the Materials Project"}, "values": {"refractive_index_at_long_wavelengths": 2.12, "electronic_permittivity": 4.49, "refractive_index_at_589_nm": 2.19, "refractive_index_at_589_nm_by_polarisation": {"along a": 2.17, "along b": 2.19, "along c": 2.2}, "birefringence_at_long_wavelengths": 0.03, "birefringence_at_589_nm": 0.035, "abbe_number": 23, "onset_of_direct_absorption_at_1_per_μm_eV": 4.57, "onset_above_band_gap_eV": 0.27, "onset_of_direct_absorption_at_10_per_μm_eV": 4.8, "direct_absorption_at_589_nm_per_μm": 0, "efficiency_of_an_ideal_solar_cell_0.5_μm_thick_by_direct_absorption_percent": 0.0}, "ground_state": {"method": "r²SCAN", "program": "dft", "energy_above_hull_meV_per_atom": 0, "magnetic_order": "none"}, "notes_on_the_results": {"notes": ["Every transition is moved up by 1.17 eV, which makes the least direct gap 4.46 eV, as in HSE06. The band gap in HSE06 is 4.30 eV, and without phonons nothing is absorbed between the two.", "The transition across r²SCAN's least direct gap, at Γ, is weak: its Kane energy 2|p|²/m is 0.07 eV, as a mean over polarisations (0.22 along a, 0.00 along b and 0.00 along c). The first transition at that point whose mean Kane energy is 1 eV or more lies 0.43 eV higher.", "Some polarisation reaches 1 per μm at 4.51 eV, and at 4.73 eV all of them do, a spread of 0.22 eV. By axis, it is first reached at 4.51 eV along a, 4.73 eV along b and 4.54 eV along c.", "Up to 11 eV, the mean ε₂, smoothed by 0.1 eV, has peaks of 7.7 at 5.9 eV and 7.8 at 8.7 eV."]}, "run_times": {"this_property": ["HSE06 single point with band energies (24 atoms, 24 k-points, bands at 2 k-points): 16 s on 16 vCPUs (AMD EPYC).", "r²SCAN single point with independent-particle optics (24 atoms, 75 k-points, 182 bands, k·p interpolation between the k-points): 88 s on 4 vCPUs (Intel Xeon).", "r²SCAN single point with independent-particle optics (24 atoms, 75 k-points, 1 k-point for the optics, 66 empty bands): 22 s on 4 vCPUs (Intel Xeon).", "Together these used 12 vCPU-minutes."]}}